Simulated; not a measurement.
{"formula": "Bi2MgO4", "space_group": "C2/m", "property": "elastic stiffness", "method": {"name": "r²SCAN, from the stresses under strains of about 1% with the atoms relaxed, at 0 K", "program": "dft", "known_error": "In our tests of r²SCAN on semiconductors and insulators without moments, the bulk modulus was typically 6% from the measured one (167 crystals), and the shear modulus 4%, mostly too high (57)."}, "notes": ["The constants are the independent ones, in Voigt's notation, with x along a and y in the plane of a and b.", "The first three moduli are a polycrystal's, as Hill's means of Reuss's and Voigt's bounds, and they give the sound speeds and the Debye temperature. The hydrostatic bulk modulus is a single crystal's, in the limit of zero pressure. The minimum conductivity is Cahill's estimate of what vibrations alone would carry in the same solid fully disordered, at high temperature, and isn't the crystal's.", "An elastically stable crystal can still have unstable vibrations.", "The values leave out spin–orbit coupling."], "caution": "The crystal's structure or ground state is in some doubt; see the notes after the results.", "structure": {"cell": {"a": 10.306, "b": 3.365, "c": 6.701, "beta": 115.17}, "sites": [["Bi", "4i", 0.2051, 0, 0.2265], ["Mg", "2c", 0, 0, 0.5], ["O", "4i", 0.1679, 0, 0.8056], ["O", "4i", 0.3779, 0, 0.5502]], "relaxed_in": "r²SCAN", "starting_structure": "a calculated one from the Materials Project"}, "values": {"bulk_modulus_GPa": 58.9, "shear_modulus_GPa": 34.7, "young_modulus_GPa": 87.1, "poisson_ratio": 0.25, "elastically_stable": true, "elastic_constants_GPa": {"C11": 106, "C12": 15.0, "C13": 33.0, "C22": 177, "C23": 43.1, "C33": 87.3, "C44": 35.0, "C55": 48.6, "C66": 18.0, "C15": -3.7, "C25": 2.8, "C35": -17.6, "C46": 4.0}, "density_g_per_cm3": 7.99, "hydrostatic_bulk_modulus_GPa": 56.4, "bulk_modulus_bounds_GPa": [56.4, 61.4], "shear_modulus_bounds_GPa": [30.5, 38.9], "universal_anisotropy_index": 1.5, "bulk_over_shear_modulus": 1.7, "young_moduli_along_x_y_z_GPa": [93.6, 153, 62.5], "linear_compressibilities_along_x_y_z_per_TPa": [6.57, 3.07, 8.11], "longitudinal_sound_speed_km_per_s": 3.63, "transverse_sound_speed_km_per_s": 2.08, "mean_sound_speed_km_per_s": 2.32, "debye_temperature_K": 279, "minimum_lattice_thermal_conductivity_W_per_m_K": 0.71}, "ground_state": {"method": "r²SCAN", "program": "dft", "energy_above_hull_meV_per_atom": 49, "magnetic_order": "none"}, "notes_on_the_results": {"notes": ["The remaining notes are on the crystal's structure and ground state.", "The crystal's relaxation began in space group C2/m with 14 atoms in the primitive cell, and ended within 0.03 Å of a smaller cell in that group.", "Another structure of this formula, one built by analogy with a form of MgSb₂O₄, in space group P4_2/mbc, lies 39 meV per atom below the crystal.", "Without spin–orbit coupling, a wide gap in r²SCAN of an oxide of Bi is typically within about 10% of the measured edge of absorption."]}, "run_times": {"this_property": ["r²SCAN relaxation in a fixed cell for the elastic constants (7 atoms, 200 k-points, 6 steps): 7 s on 16 vCPUs (Intel Xeon).", "r²SCAN relaxation in a fixed cell for the elastic constants, 7 runs (7 atoms, 200 k-points): from 8 s (1 step) to 54 s (6 steps) on 4 vCPUs, summing to 2.1 min.", "r²SCAN relaxation in a fixed cell for the elastic constants (7 atoms, 200 k-points, 5 steps): 3 s on one H100 GPU.", "Together these used 10 vCPU-minutes and 3 s of an H100."]}}